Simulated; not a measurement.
{"formula": "Sr2Eu(AsO4)2", "space_group": "R-3m", "property": "band gap", "method": {"name": "HSE06, without phonons or spin–orbit coupling", "program": "our DFT code", "known_error": "In our tests on three rock-salt chalcogenides of divalent europium, HSE06's gap was 1 to 1.5 eV narrower than the measured one, and we have no test on its other compounds."}, "notes": ["The least direct gap is taken within one spin.", "With divalent europium this gap depends on the code: VASP's is usually about 0.3 eV narrower than our DFT code's.", "HSE06 with spin–orbit coupling isn't set up here for magnets.", "Coordinates of k are in the reciprocal axes of the conventional cell.", "The remaining notes are on the crystal's structure and ground state.", "r²SCAN can make the volume of a compound of divalent Eu 5% too small.", "r²SCAN can choose the wrong magnetic order in a metal."], "caution": "The crystal's structure or ground state is in some doubt; see the notes after the results.", "values": {"band_gap_eV": 2.15, "gap_type": "indirect, but nearly direct", "valence_top_at": "zone-boundary point k = (0.5, 0, 0.5)", "conduction_bottom_at": "Γ", "least_direct_gap_eV": 2.16, "least_direct_gap_at": "Γ", "band_gap_with_spin_orbit_eV": null}, "structure": {"cell": {"a": 5.588, "c": 20.066}, "sites": [["Sr", "6c", 0, 0, 0.2034], ["Eu", "3a", 0, 0, 0], ["As", "6c", 0, 0, 0.4062], ["O", "6c", 0, 0, 0.3226], ["O", "18h", 0.165, 0.835, 0.5656]], "relaxed_in": "r²SCAN", "starting_structure": "a calculated one, made by putting other elements into a structure from the Materials Project or the Crystallography Open Database and relaxing it with the learned potential PET-OMat"}, "ground_state": {"method": "r²SCAN", "program": "our DFT code", "energy_above_hull_meV_per_atom": 33, "band_gap_eV": 0.0, "magnetic_order": "ferromagnetic", "kind_of_order_is_decided_in_this_method": false}, "notes_on_the_results": {"notes": ["Both edges belong to the majority spin.", "The structure was relaxed as a metal's, since r²SCAN leaves it no gap.", "The remaining notes are on the crystal's structure and ground state.", "The magnetic order is undecided, since the lowest states are too close to rank with confidence.", "r²SCAN puts europium's filled 4f states too high, which often closes a gap, and then makes its magnetic order unreliable. In that functional the crystal's electrons nearly fill whole bands, so the real one may well be a semiconductor."]}, "run_times": {"this_property": ["Our DFT code, HSE06 single point with band energies (13 atoms, 108 k-points, bands at 2 k-points, spin-polarised): 1.8 min on 16 vCPUs (Intel Xeon)."]}}